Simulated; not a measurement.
{"material": "amorphous InGaZnO₄", "defect": "Al in place of Ga", "method": "These results are calculated by density functional theory, in the hybrid HSE06 unless a key names another functional. The film is modelled by 6 periodic cells, with no surface, which were chosen from 8 for a low energy and a wide gap. First the learned potential PET-MAD-S 1.6 quenched them from the melt at about 60 K/ps, with springs to keep hot anions from pairing. r²SCAN then aged each by keeping whichever of over 100 local disturbances lowered it, and r²SCAN+rVV10 relaxed it to zero stress. Plain r²SCAN then relaxed its atoms once more. Each site is a random Ga atom of a cell. The film only relaxes about the defect, and isn't melted or annealed with it, so an impurity that was there during growth may be bonded otherwise. Our plane-wave PAW DFT code relaxed each charge at fixed volume and spin, first in r²SCAN (500 eV) from distorted starts and from the neighbouring charges' structures, and then in HSE06 (450 eV) from the best of those, at the k-point (¼, ¼, ¼), with Γ too for the band edges. Spin–orbit coupling and zero-point motion are left out. Charged cells have Kumagai and Oba's correction, and vertical levels that of Gake et al., both in our own code, with the film's dielectric constants from perturbation theory in r²SCAN, at Γ in one to three of its cells.", "known_error": "In our tests, mostly on vacancies, H and main-group guests in oxides and nitrides, a site's thermodynamic level in HSE06 moved by 0.05 eV in VASP at the same structures (root mean square), by 0.2 in a cell four times as large, and by 0.2 with 60% more starts, which moved a mean of six sites by 0.1. Most hardly moved, and a few by 1 eV or more. Those starts moved HSE06's vertical levels by 0.4 eV, and formation energies in both HSE06 and r²SCAN by 0.2, apart from two sites in Si₃N₄. Where we compared them, HSE06's gaps of such cells lay from about 1.5 eV under measured ones (SiO₂ and AlN) to about 1 over (Nb₂O₅), so whether a level near an edge is in a real film's gap isn't settled.", "check_against_measurements": "In HSE06, eleven vertical levels in amorphous oxides were 0.9 eV from measured absorption, photoemission and detrapping energies (root mean square), which misses our bar of 0.6, though an absorption also has the attraction that these leave out. The error in a change was 1.2 eV, against 2.1 for predicting none. HSE06's thermodynamic levels in two silicate glasses failed against redox potentials in melts: under 80% of pairs were in order, and changes were worse than predicting none. A melt compensates each charge and these cells don't, and the errors follow the defect's charge, by about 1 eV for each unit.", "definitions": "A level is the Fermi level at which two relaxed charges are equal in energy, whatever barrier lies between them. A vertical level keeps the atoms of its first charge, and has no attraction between electron and hole. Each method's edges are its own highest filled and lowest empty levels of the same cell with nothing added. They can be tail states, and they and the film's own traps can lie on the miscoordinated atoms that a fast quench leaves. U is the level at which a charge gains an electron less that at which it loses one. It is given only at sites where every carrier is on or beside the defect, and the spin on the Al changes in both steps with no bond between anions made or broken, so its mean needn't be the difference of the mean levels. A carrier counts as spread if under about half of it lies in a sphere of 15 atoms' volume. So small a cell can't hold a shallow, hydrogen-like state. A state with no unpaired electron is spin-restricted. Each method has its own state of each charge, which is the lowest that it found, except that one with a spread carrier has to be 0.7 eV lower to count, and one with a carrier trapped elsewhere 0.5 eV. Charges that weren't tried can be lower, as the film itself can trap further carriers. A bond is any contact within 0.45 Å of the covalent radii's sum that no third atom bridges at over 80°. Formation energies have the Fermi level at the method's own valence edge, and exchange atoms with fcc Al and α-Ga. They leave out what the glass itself gained, where undoing the defect shows a gain. If the Al held all the change, its formal valence would be the charge plus 3.", "charges_tried": ["+1", "0", "−1"], "sites": 6, "levels": [{"charges": "+1/0", "above_valence_edge_in_hse06_ev": {"mean": 0.38, "standard_deviation": 0.25, "sites": 6}, "below_conduction_edge_in_hse06_ev": {"mean": 2.31, "standard_deviation": 0.32, "sites": 6}, "above_valence_edge_by_site_in_hse06_ev": [0.18, 0.24, 0.18, 0.62, 0.76, 0.28], "above_valence_edge_in_r2scan_ev": {"mean": -0.07, "standard_deviation": 0.07, "sites": 6}, "notes_on_hse06": ["At all 6 sites the spin changes on the atoms beside the Al, and hardly on the Al itself."]}, {"charges": "0/−1", "above_valence_edge_in_hse06_ev": null, "below_conduction_edge_in_hse06_ev": null, "above_valence_edge_by_site_in_hse06_ev": [null, null, null, null, null, null], "notes_on_hse06": ["At all 6 sites there is no value, as a carrier is spread over the cell at charge −1."]}], "vertical_levels": [{"from_charge": "+1", "to_charge": "0", "above_valence_edge_in_hse06_ev": {"mean": 1.98, "standard_deviation": 0.29, "sites": 6}, "below_conduction_edge_in_hse06_ev": {"mean": 0.71, "standard_deviation": 0.31, "sites": 6}, "above_valence_edge_by_site_in_hse06_ev": [1.79, 1.68, 1.95, 2.42, 2.22, 1.8]}], "states_in_hse06": [{"charge": "+1", "sites_by_where_its_carriers_lie": {"on or beside the defect": 6}, "sites_where_it_is_the_lowest_of_the_charges_tried_somewhere_in_the_gap": 6, "sites_by_unpaired_electrons": {"1": 6}, "sites_by_element_with_most_spin": {"O": 6}, "spin_on_the_added_Al_where_the_state_has_unpaired_electrons": {"mean": -0.01, "standard_deviation": 0.0, "sites": 6}, "bonds_of_the_added_Al": {"O": {"mean_number": 4.8, "mean_length_angstrom": 1.86}}, "formation_energy_in_r2scan_ev": {"mean": -2.8, "standard_deviation": 0.13, "sites": 6}}, {"charge": "0", "sites_where_it_is_the_lowest_of_the_charges_tried_somewhere_in_the_gap": 6, "sites_by_unpaired_electrons": {"0": 6}, "bonds_of_the_added_Al": {"O": {"mean_number": 4.8, "mean_length_angstrom": 1.87}}, "formation_energy_in_r2scan_ev": {"mean": -2.87, "standard_deviation": 0.08, "sites": 6}}, {"charge": "−1", "sites_by_where_its_carriers_lie": {"some spread over the cell": 6}, "sites_where_it_is_the_lowest_of_the_charges_tried_somewhere_in_the_gap": 0}], "film": {"cells": 6, "atoms_in_a_cell": {"Ga": 15, "In": 15, "O": 60, "Zn": 15}, "atoms_of_all_its_cells_by_number_of_bonds_in_r2scan": {"Ga": {"4": 48, "5": 37, "6": 5}, "In": {"5": 43, "6": 47}, "O": {"2": 1, "3": 147, "4": 210, "5": 2}, "Zn": {"3": 1, "4": 60, "5": 28, "6": 1}}, "density_in_r2scan_rvv10_g_per_cm3": 6.09, "static_dielectric_constant_in_r2scan": 12.78, "electronic_dielectric_constant_in_r2scan": 4.14, "gap_in_hse06_ev": 2.69, "gap_in_r2scan_ev": 1.5, "cells_found_to_trap_one_hole_stably_with_nothing_added_in_hse06": "6 of 6", "level_of_that_hole_above_valence_edge_in_hse06_ev": {"mean": 0.62, "standard_deviation": 0.11, "sites": 6}, "cells_found_to_trap_one_electron_stably_with_nothing_added_in_hse06": "0 of 6"}, "run_times": ["a batch of r²SCAN relaxations in our DFT code, 69 runs (105 atoms): 16 to 941 s each on 16 vCPUs (AMD EPYC).", "a batch of r²SCAN single points in our DFT code, 6 runs (105 atoms): 10 to 14 s each on 16 vCPUs (AMD EPYC).", "a batch of HSE06 relaxations in our DFT code, 35 runs (105 atoms): 65 to 2,942 s each on 16 vCPUs (AMD EPYC).", "a batch of HSE06 single points in our DFT code, 12 runs (105 atoms): 35 to 122 s each on 16 vCPUs (AMD EPYC)."]}